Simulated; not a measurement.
{"formula": "CuAu14Ga", "space_group": "Amm2", "property": "orbital make-up of the electronic states", "method": {"name": "r²SCAN, with Löwdin's projections of the states", "program": "our DFT code", "known_error": "In our tests on 61 crystals, our DFT code and VASP agreed within 0.05 eV on a centre and 1 point on a share nine times in ten, but another choice of orbitals often changes a share by 10 to 60% of itself, and typically moves a centre by 0.1 eV, or by 0.3 for an early metal's d and 0.7 for a metal's p."}, "notes": ["Our DFT code projects the states on free atoms' orbitals, made orthogonal by Löwdin's method, and our own script averages over energy, so counts and shares are approximate.", "A shell's centre is the mean energy of the middle 80% of its filled states, over all its element's atoms, and its marks are the means around their 10% and 90% points. Its count includes its share of the bonds, so a formally empty shell has one too.", "Energies are from the Fermi level, and states are counted down to −12 eV, or −17 for Ga 4s and Ga 4p. A shell may have gaps between its marks, so its centre is a mean and needn't be a level. Weight in a distant band can pull a mark far out, and the centre too.", "Densities of states are of both spins, and are converged to about 5%, except beside narrow peaks and in dips. Those at the Fermi level are averaged over about 0.1 eV, so beside a steep edge they take in its tail.", "These states are calculated without spin–orbit coupling, which would split Au 5d."], "caution": "Some of these results are doubtful; see the notes after them.", "values": {"filled_shells": {"Cu 3d": {"electrons_per_atom": 9.8, "centre_eV": -2.5, "lower_mark_eV": -4.2, "upper_mark_eV": -1.9}, "Au 5d": {"electrons_per_atom": 9.7, "centre_eV": -4.43, "lower_mark_eV": -6.5, "upper_mark_eV": -2.4}, "Ga 4s": {"electrons_per_atom": 1.5, "centre_eV": -6.65, "lower_mark_eV": -9.6, "upper_mark_eV": -1.1}, "Ga 4p": {"electrons_per_atom": 2.5, "centre_eV": -4.42, "lower_mark_eV": -7.6, "upper_mark_eV": -0.6}}, "states_at_the_fermi_level_per_eV_per_atom": 0.3, "mean_states_per_eV_per_atom_in_ranges_from_the_fermi_level": {"−1.5 to 0 eV": 0.29, "−0.3 to 0 eV": 0.3, "0 to 0.3 eV": 0.3, "0 to 1.5 eV": 0.28}, "shares_at_the_fermi_level_percent": {"Au 5d": 28, "Ga 4p": 10, "Ga 4s": 2, "Cu 3d": 2, "the rest": 58}, "states_at_the_fermi_level_per_eV_per_atom_of_its_element": {"Cu 3d": 0.1, "Au 5d": 0.096, "Ga 4s": 0.12, "Ga 4p": 0.46}}, "structure": {"cell": {"a": 9.436, "b": 5.852, "c": 9.92}, "sites": [["Cu", "2a", 0, 0, 0], ["Au", "2b", 0.5, 0, 0.1506], ["Au", "2b", 0.5, 0, 0.6523], ["Au", "4c", 0.2481, 0, 0.8264], ["Au", "4c", 0.2524, 0, 0.3231], ["Au", "4d", 0, 0.2477, 0.2587], ["Au", "4e", 0.5, 0.25, 0.9052], ["Au", "8f", 0.2331, 0.2504, 0.0722], ["Ga", "2a", 0, 0, 0.5015]], "relaxed_in": "r²SCAN", "starting_structure": "a calculated one from the Alexandria database"}, "ground_state": {"method": "r²SCAN", "program": "our DFT code", "energy_above_hull_meV_per_atom": 26, "magnetic_order": "none"}, "notes_on_the_results": {"notes": ["Within 1.5 eV of the Fermi level the density of states, per eV and atom and averaged over about 0.1 eV, is highest (0.38) at −0.75 eV. Within 1.5 eV of the Fermi level it is lowest (0.18) at −0.40 eV.", "The rest of the states lies in shells that aren't named, such as most elements' outer s, or in no orbital, as between the atoms. At the Fermi level it is so large that the named shells are a poor description. Most metals' empty p shells aren't projected on, so their neighbours' counts and shares take in part of that weight."]}, "run_times": {"this_property": ["Our DFT code, r²SCAN single point with density of states (16 atoms, 196 k-points, 1,183-point k-mesh for the density of states): 64 s on 16 vCPUs (AMD EPYC)."]}}